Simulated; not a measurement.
{"formula": "Sr2GaTaO6", "space_group": "I4/m", "property": "point defect", "of": {"defect": "Si on Ga's site"}, "method": {"name": "DD-RSH-CAM supercell at one k-point, with the atoms held where r²SCAN left them after a search in PBEsol, and corrected for its size", "program": "VASP 6.6.1, with our DFT code for the band gap and the permittivities, and pydefect 0.10.1 for the correction", "known_error": "Seventeen donors' levels were 0.19 eV from measured ones on average, but the six deeper than 0.1 eV were 0.4 off and the worst 1.7."}, "notes": ["Charges from +1 to −1 were calculated, in a supercell of 60 atoms whose images lie 9.6 Å apart. There, at one mean-value k-point, away from Γ, VASP relaxed nine defect structures with PBEsol, and then, with r²SCAN, the best at each charge that the defect held. A relaxation stops, often at its first step in the second functional, once it is predicted to gain under 4 meV more in the first or 8 meV in the second, and that gain is counted. One that runs out of steps may have up to 50 meV left. The size correction (after Kumagai and Oba) uses a static permittivity of 25 to 27 by axis.", "Only the nearest neighbours are listed, so longer bonds may be left out.", "The remaining notes are on the crystal's structure and ground state.", "In a wide-gap oxide of Ti, V, Nb, Ta, Mo or W, the gap in r²SCAN is typically 0 to 15% below the measured edge of absorption, by our tests.", "With spin–orbit coupling a gap in r²SCAN is usually too narrow, so it needn't be nearer the real one than the gap without."], "caution": "Some of these results are doubtful; see the notes after them.", "values": {"host_band_gap_eV": 6.97, "stable_charges": [1, 0], "further_charges_may_be_stable": true, "transition_levels": [{"charges": "+1/0", "above_valence_band_eV": 5.88, "below_conduction_band_eV": 1.1}]}, "structure": {"cell": {"a": 5.561, "c": 7.927}, "sites": [["Sr", "4d", 0, 0.5, 0.25], ["Ga", "2a", 0, 0, 0], ["Ta", "2b", 0, 0, 0.5], ["O", "4e", 0, 0, 0.2503], ["O", "8h", 0.2222, 0.2777, 0]], "relaxed_in": "r²SCAN", "starting_structure": "a measured one from the Crystallography Open Database"}, "ground_state": {"method": "r²SCAN", "program": "our DFT code", "energy_above_hull_meV_per_atom": 0, "magnetic_order": "none"}, "notes_on_the_results": {"notes": ["VASP then ran DD-RSH-CAM on two of the defect's structures and on the perfect cell, with the atoms held. Those are the states that were stable in r²SCAN or might become so, and the hybrid hasn't tested any other charge. The valence-band top is the perfect cell's highest level, moved by r²SCAN's step from its k-point to the true top, and the gap of 7.0 eV is DD-RSH-CAM's by our DFT code. These values leave out spin–orbit coupling, which narrows the ground state's gap by 0.11 eV. DD-RSH-CAM's share of exact exchange falls from 100% at short range to 24% at long range, which is the inverse of the crystal's electronic permittivity, and is half way between at 0.3 Å. Where a band edge is made of d levels whose shell isn't full, DD-RSH-CAM's gap can be far too wide: by 1 to 3 eV in the monoxides from MnO to NiO (Liu et al., 2020, J. Phys.: Condens. Matter 32, 015502). In our tests it is 0.7 eV too wide in TiO₂, whose shell is empty, and in LiCoO₂, whose cobalt has no moment, it is 6.5 eV where HSE06 gives 4.2.", "As the Fermi level rises through the gap, the defect's charge goes from +1 to 0. (+1/0) lies 5.88 eV above the valence-band top and 1.10 eV below the conduction-band bottom. No negative state was found to be stable in the gap (but no starting structure put a second electron into the first one's distortion).", "Counting from the valence-band top, the study from r²SCAN's energies, in HSE06's gap of 5.7 eV, has (+1/0) at 4.85 eV. That puts (+1/0) 0.81 eV below HSE06's conduction-band bottom. That study's energy at a charge of 0 isn't plain r²SCAN's, whose self-interaction tends to spread a carrier. The trapped electron's energy is taken from its orbital, as calculated in the same structure without that carrier.", "At a charge of +1, it has 6 O at 1.82 to 1.86 Å, where Ga had 6 O at 1.98 Å. At a charge of 0, with one unpaired electron and 82% of the atoms' spin on one Ta, it has 6 O at 1.77 to 1.86 Å, where Ga had 6 O at 1.98 Å.", "With self-interaction taken out, the study in r²SCAN traps an electron 0.81 eV from the conduction-band bottom, at a charge of 0. Methods can differ by half an eV or more on such a carrier, even on one structure.", "At a charge of −1 the extra electrons spread widely from each of the search's usual starting structures that settled in PBEsol, whose conduction band lies too low. So three distorted starting structures were relaxed again at a k-point where that band lies 0.06 eV higher. None gave a settled structure with those electrons localised in the gap. A DX centre isn't ruled out."]}, "run_times": {"this_property": ["Our DFT code, r²SCAN DFPT permittivity and Born charges with their ground state (10 atoms, 4×4×4 k-mesh, further k-points of its own for the field's response): 18 s on 16 vCPUs (Intel Xeon).", "Our DFT code, RPA@r²SCAN dielectric matrix at one q-point with its ground state (10 atoms, 4 k-points, 1,100 empty bands, 150 eV screening cutoff): 12 s on 16 vCPUs (AMD EPYC).", "Our DFT code, DD-RSH-CAM single point (10 atoms, 4×4×4 k-mesh): 23 s on 16 vCPUs (AMD EPYC).", "Our DFT code, DD-RSH-CAM's screened stand-in single point with band energies (10 atoms, 4×4×4 k-mesh, bands at 3 k-points): 36 s on 16 vCPUs (AMD EPYC).", "Our DFT code, HSE06 single point with band energies (10 atoms, 4×4×4 k-mesh, bands at 3 k-points): 24 s on 16 vCPUs (AMD EPYC).", "Our DFT code, r²SCAN single point with band energies (10 atoms, 6×6×6 k-mesh, bands at 4 k-points): 11 s on 4 vCPUs (AMD EPYC).", "Our DFT code, r²SCAN DFPT Γ-point phonons, permittivity and Born charges with their ground state (10 atoms, 4×4×4 k-mesh, further k-points of its own for the field's response): 21 s on 16 vCPUs (Intel Xeon).", "pydefect, finite-size charge corrections, 16 runs: 2 to 3 s each on 4 vCPUs (AMD EPYC), summing to 37 s.", "Its runs, timed or not, include those on the perfect crystal, and the semilocal search for the defect's structures."]}}